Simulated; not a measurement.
{"formula": "Pd3Pt3In2", "space_group": "Pmmm", "property": "optical response and colour of a metal", "method": {"name": "r²SCAN", "program": "dft", "known_error": "In our tests on 21 metals, its reflectance near 633 nm missed the measured one by 4 percentage points in the median, but by 19 to 28 in copper, TiN and AuAl₂, and in an earlier test by 38 in VN."}, "notes": ["The spectrum is that of independent particles, without local fields or spin–orbit coupling. The free electrons' damping isn't calculated, but taken as 0.1 eV. The transitions between bands are smeared by 0.1 eV, and their lifetimes, which would smooth peaks and dips, are left out.", "A reflectance is a flat surface's at normal incidence, and the colour is that of its mirror reflection in daylight. They and ε are means over polarisations. The film is free-standing and has that mean ε, and the sunlight is AM1.5G. The sphere is far smaller than the wavelength, and a value for a range is a mean over photon energy.", "The lowest plasmon is taken as the first energy at which ε₁ rises through zero with an ε₂ under 2, or under 5 if that zero is sharp."], "values": {"unscreened_plasma_energy_of_free_electrons_eV": 4.84, "least_unscreened_plasma_energy_over_polarisations_eV": 4.37, "polarisation_of_plasmon_and_onset": "along a", "lowest_plasmon_eV": null, "interband_onset_eV": null, "reflectance_percent": {"450 nm": 61, "550 nm": 64, "633 nm": 65, "650 nm": 65}, "permittivity_at_633_nm": {"ε1": -8.7, "ε2": 28}, "interband_ε2": {"0.5 eV": 42, "0.75 eV": 32, "1 eV": 29, "1.25 eV": 29, "1.5 eV": 34, "2 eV": 26, "3 eV": 13, "5 eV": 6.7}, "plasmonic_quality_−ε1/ε2_at_633_nm": 0.31, "colour_CIELAB": {"L*": 84, "a*": 0, "b*": 3, "C*": 3}, "sunlight_absorbed_by_an_opaque_piece_percent": 36, "daylight_through_a_10_nm_film_percent": 18, "width_of_hyperbolic_range_eV": 0.0, "absorption_of_a_small_sphere_in_water_um2_per_um3": {"400 to 700 nm": 14, "700 to 1350 nm": 4.2}, "mean_interband_ε2_from_800_to_2500_nm": 32}, "structure": {"cell": {"a": 3.957, "b": 4.009, "c": 8.109}, "sites": [["Pd", "1a", 0, 0, 0], ["Pd", "2r", 0, 0.5, 0.2503], ["Pt", "1c", 0, 0, 0.5], ["Pt", "1f", 0.5, 0.5, 0], ["Pt", "1h", 0.5, 0.5, 0.5], ["In", "2s", 0.5, 0, 0.2482]], "relaxed_in": "r²SCAN", "starting_structure": "a calculated one from the Alexandria database"}, "ground_state": {"method": "r²SCAN", "program": "dft", "energy_above_hull_meV_per_atom": 11, "magnetic_order": "none"}, "notes_on_the_results": {"notes": ["The free electrons' plasma energy is 4.84 eV (5.2 along a, 4.9 along b and 4.4 along c). The plasmon is given for light polarised along a, where the crystal conducts best. That polarisation's ε₁ first rises through zero at 1.41 eV, but with an ε₂ of 27 that is too damped to count as a plasmon. That polarisation has no plasmon up to 24 eV.", "Up to 8 eV, the mean ε₂ of the transitions between bands has local peaks of 36 at 1.6 eV and 6.9 at 4.9 eV. For light polarised along a, the ε₂ of the transitions between bands is already over 1 at 0.3 eV, the lowest energy that is looked at, so no onset is given.", "At 633 nm, depending on the polarisation, it reflects 63% along a, 63% along b and 69% along c, a contrast of 6 points.", "Between 0.5 and 5 eV, a small sphere of it in water absorbs with its most prominent peak at 4.20 eV, where its cross-section for each volume is 72 μm² per μm³ and ε is −2.0 + 5.6i for the polarisation that absorbs most. The sphere's plasmon needs ε₁ near −3.5 and a small ε₂.", "From 5.34 eV to 6.46 eV, ε₁ is negative for one polarisation and positive for another, and that is the widest of several such stretches. But to count as hyperbolic it has to be larger in size than ε₂ in both, and no such range is 0.05 eV wide. Within that stretch it comes nearest at 6.00 eV, where ε is −0.15 + 4.5i along a, −0.23 + 5.2i along b and 0.24 + 5.4i along c."]}, "run_times": {"this_property": ["r²SCAN single point with independent-particle optics (8 atoms, 448 k-points, 224-point k-mesh for the optics, 137 bands, k·p interpolation between the k-points): 1.8 min on 4 vCPUs (AMD EPYC)."]}}